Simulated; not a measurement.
{"material": "amorphous SiO₂/largely crystalline HfO₂ with an oxide layer of 50% Hg and 50% Sn", "family": "dipole layers between amorphous silica and largely crystalline hafnia", "design": {"dopant": "Hg", "codopant": "Sn", "share": 50}, "added_cations_1e14_per_cm2": {"Hg": 3.63, "Sn": 3.63}, "method": "Learned potentials made this structure. NEP89 quenched the two films, and PET-MAD relaxed them, and then, with every mass set to 25 u, melted the middle of the stack at 5000 K, held it at 3200 K for 4.5 ps, cooled it to 1400 K in 9 ps and then to 100 K, and relaxed it. r²SCAN at 500 eV (PAW, Γ point, dipole correction) then relaxed it for up to 12 steps, towards 0.12 eV/Å. Atoms tagged 0 stayed where the potentials put them, and those tagged 2 moved as one body. The undoped stacks' and crystalline oxides' values were calculated beforehand in the DFT code, with the same PAW files. A threshold shift is the vacuum step of a blank, which is the same stack with a layer of HfO₂, less this stack's.", "check_against_measurements": "This method missed its check: for six elements, differences between mean shifts were 0.32 V off, where 0.25 was allowed and predicting no change gives 0.44. That supports a large change's direction, and not its size. The other quantities are unchecked. No measured shift was compared for Hg. No measured shift was compared for Sn.", "limits": "There is no silicon channel, gate metal or fixed charge, and the layer was put at the interface by hand. The potentials have no explicit long-range electrostatics. PET-MAD's energies favour large dipoles more than r²SCAN's do, so it probably exaggerates differences between layers. The slab's free faces can set its gap. The melt's height is fixed by an assumed volume for each oxide, which the added thickness mostly repeats.", "note": "This is one small glass. Its step scatters from glass to glass by 0.6 to 1.2 V, depending on the layer, so only the mean of many is a prediction. A state's shares are as the DFT code divides it among the atoms, and another division would give other shares.", "zero_of_the_shifts": "The blank only adds HfO₂ to HfO₂, which should shift nothing, yet its vacuum step lies 0.26 ± 0.05 V from that of the stack with no layer, for an unknown cause. So the zero of these shifts is unsure by about that much, and those from the blank were mostly more negative than the measured ones.", "threshold_shift_of_all_cells_V": {"mean": -0.387, "standard_error": 0.074, "cells": 104, "mean_from_the_stack_with_no_layer": -0.126}, "r2SCAN": {"vacuum_step_hafnia_less_silica_eV": -0.716, "slab_gap_eV": 2.255, "highest_filled_state_shares": {"O": 0.95, "Si": 0.0, "Hf": 0.05, "Hg": 0.0, "Sn": 0.0}, "lowest_empty_state_shares": {"O": 0.53, "Si": 0.01, "Hf": 0.05, "Hg": 0.34, "Sn": 0.08}, "threshold_shift_V": -0.282, "largest_force_left_eV_per_angstrom": 0.103, "dopants": {"Hg": {"effective_coordination_number": 2.03, "oxygen_bond_angstrom": 2.014, "share_of_its_oxygens_on_Si": 0.14, "share_of_its_oxygens_on_Hf": 0.57}, "Sn": {"effective_coordination_number": 4.96, "oxygen_bond_angstrom": 2.017, "share_of_its_oxygens_on_Si": 0.12, "share_of_its_oxygens_on_Hf": 0.62}}, "Si_O_Si_bridges": 46, "oxygens_on_one_Si": 4, "O_O_bonds": 0}, "structure_from_the_learned_potentials": {"cell_angstrom": [10.5, 10.5, 29.0], "elements": "O O Si Si Si Si O Si O O O Si O O O O O O O O Si Si Si Si O O O O O O O Si O O O O O O Si O Si O O O Si Si Si Si O O Si Si Si O O O Si O O O O O O Si Si Si O O O O O O Hf O O O Hf O Hf O O Hf Hf O Hf O O O O Hf O Hf Hf O O O O O O O O O O O O O O O O Hf O O Hf Hf O Hf O O O O Hf Hf Hf O Hf Hf Hf Hf O O O O O O Hf O O O O Hf Hf O O Hf O Hg O O O Hg Sn O Hg O O O Sn Hg Sn O O O Sn O", "tags": "01000011111001110101001001000010001001101101101111101111101100010011000011211122222122212221112211222121211111121222211212121221121122211211212111111111111111111111", "positions_angstrom": [[1.488, 1.186, 6.817], [3.538, 1.514, 9.639], [5.208, 3.607, 6.161], [2.001, 6.512, 8.382], [0.108, 1.765, 7.511], [2.524, 10.424, 6.591], [1.417, 1.553, 11.354], [7.89, 0.941, 11.788], [6.588, 3.77, 9.783], [3.652, 0.704, 12.122], [6.627, 1.979, 11.782], [10.142, 4.735, 7.811], [2.964, 9.984, 8.11], [9.849, 9.148, 10.331], [4.706, 9.744, 10.222], [5.443, 9.536, 12.952], [0.076, 7.246, 5.017], [9.021, 8.193, 12.577], [6.92, 10.474, 6.029], [4.637, 3.187, 15.997], [5.449, 0.636, 6.363], [6.545, 5.991, 6.302], [4.084, 4.714, 11.373], [3.738, 6.014, 6.026], [5.057, 3.62, 7.777], [9.296, 6.163, 11.111], [7.717, 6.801, 5.546], [5.443, 2.107, 5.684], [2.614, 6.814, 5.193], [1.752, 9.341, 5.659], [2.383, 7.155, 9.786], [5.653, 4.68, 8.84], [9.348, 0.839, 7.002], [1.266, 7.563, 7.385], [7.55, 7.845, 10.323], [9.539, 5.99, 6.99], [3.376, 6.123, 7.611], [3.269, 8.516, 11.943], [9.307, 4.631, 10.689], [9.103, 8.836, 6.132], [4.33, 9.738, 11.824], [0.224, 1.794, 9.105], [10.342, 3.314, 7.031], [9.256, 1.617, 11.247], [6.687, 3.525, 11.37], [9.23, 7.217, 5.946], [2.992, 1.788, 11.133], [8.124, 7.158, 11.685], [4.488, 5.181, 9.872], [9.132, 4.476, 9.077], [0.118, 2.175, 10.667], [4.172, 0.146, 8.988], [2.46, 7.249, 11.392], [8.166, 4.051, 11.714], [0.154, 3.777, 11.001], [0.942, 7.44, 11.881], [10.387, 8.695, 11.843], [7.96, 9.428, 8.226], [0.636, 9.832, 12.692], [7.512, 10.38, 10.644], [6.523, 4.466, 5.735], [3.907, 4.44, 5.598], [3.986, 0.092, 5.843], [8.253, 9.219, 9.814], [1.427, 7.761, 5.769], [8.323, 10.082, 6.8], [5.476, 4.313, 12.138], [3.169, 5.896, 12.0], [5.176, 6.732, 5.835], [1.083, 5.178, 8.422], [6.45, 5.825, 7.953], [5.37, 0.556, 7.983], [9.189, 5.548, 16.87], [3.472, 8.026, 19.486], [7.44, 4.251, 22.161], [1.503, 3.713, 17.357], [10.215, 9.275, 17.099], [3.829, 6.018, 17.725], [7.441, 8.032, 23.539], [0.445, 6.785, 21.958], [3.94, 4.256, 22.17], [5.691, 5.367, 22.444], [3.939, 8.035, 23.545], [9.005, 8.018, 19.894], [5.691, 0.123, 22.452], [0.441, 4.256, 22.17], [9.19, 1.486, 23.932], [9.466, 3.768, 17.99], [2.19, 1.491, 23.94], [3.94, 2.787, 23.563], [5.691, 1.488, 23.93], [0.284, 7.342, 19.879], [7.482, 6.734, 19.859], [3.744, 0.628, 18.188], [2.191, 9.183, 23.976], [2.19, 3.935, 23.983], [5.346, 0.298, 20.225], [1.016, 1.898, 14.767], [9.187, 3.931, 23.981], [0.443, 9.51, 22.16], [3.933, 1.538, 21.977], [5.733, 5.697, 20.311], [2.189, 6.74, 23.923], [1.292, 8.773, 15.863], [7.439, 1.533, 21.975], [9.247, 0.383, 20.302], [7.334, 4.577, 15.939], [9.374, 5.438, 20.286], [3.036, 5.233, 15.25], [3.845, 1.716, 19.788], [3.22, 3.347, 11.515], [3.928, 6.786, 21.959], [10.37, 2.634, 16.435], [0.442, 8.033, 23.544], [5.693, 9.179, 23.971], [2.191, 0.129, 22.457], [7.441, 9.506, 22.153], [3.826, 3.663, 19.137], [8.441, 2.039, 15.988], [3.939, 9.51, 22.16], [7.142, 8.209, 17.087], [0.44, 2.786, 23.564], [4.629, 9.439, 18.824], [9.192, 6.736, 23.912], [0.591, 0.694, 19.63], [9.19, 5.367, 22.444], [2.19, 5.373, 22.448], [3.857, 6.104, 19.692], [5.147, 8.942, 16.846], [5.694, 3.933, 23.982], [10.114, 4.463, 15.497], [2.388, 0.293, 20.391], [5.689, 6.739, 23.91], [0.442, 1.538, 21.977], [7.44, 2.784, 23.56], [6.414, 8.328, 19.038], [6.178, 0.965, 15.39], [9.189, 9.176, 23.97], [0.229, 6.196, 18.176], [0.468, 4.302, 19.27], [9.192, 0.123, 22.453], [8.19, 0.43, 13.244], [7.439, 6.779, 21.956], [1.329, 10.378, 14.426], [7.517, 6.285, 17.9], [7.105, 5.518, 14.192], [8.215, 9.887, 17.26], [6.978, 8.894, 15.103], [3.244, 10.201, 14.72], [7.711, 1.355, 19.375], [6.518, 2.737, 16.44], [6.307, 2.376, 18.358], [2.002, 3.684, 14.379], [9.144, 7.588, 16.45], [9.989, 10.309, 15.319], [0.694, 9.078, 18.884], [5.119, 9.799, 14.937], [2.172, 6.994, 15.647], [3.454, 4.164, 17.193], [6.912, 6.55, 12.522], [1.911, 5.592, 20.222], [0.178, 0.888, 17.64], [8.052, 0.179, 15.163], [1.229, 2.578, 19.711]]}, "structure_after_r2SCAN": {"cell_angstrom": [10.5, 10.5, 29.0], "elements": "O O Si Si Si Si O Si O O O Si O O O O O O O O Si Si Si Si O O O O O O O Si O O O O O O Si O Si O O O Si Si Si Si O O Si Si Si O O O Si O O O O O O Si Si Si O O O O O O Hf O O O Hf O Hf O O Hf Hf O Hf O O O O Hf O Hf Hf O O O O O O O O O O O O O O O O Hf O O Hf Hf O Hf O O O O Hf Hf Hf O Hf Hf Hf Hf O O O O O O Hf O O O O Hf Hf O O Hf O Hg O O O Hg Sn O Hg O O O Sn Hg Sn O O O Sn O", "tags": "01000011111001110101001001000010001001101101101111101111101100010011000011211122222122212221112211222121211111121222211212121221121122211211212111111111111111111111", "positions_angstrom": [[1.488, 1.186, 6.817], [3.548, 1.522, 9.619], [5.208, 3.607, 6.161], [2.001, 6.512, 8.382], [0.108, 1.765, 7.511], [2.524, 10.424, 6.591], [1.453, 1.608, 11.342], [7.925, 0.967, 11.788], [6.579, 3.754, 9.783], [3.7, 0.742, 12.102], [6.675, 2.02, 11.838], [10.142, 4.735, 7.811], [2.964, 9.984, 8.11], [9.848, 9.158, 10.323], [4.725, 9.751, 10.208], [5.462, 9.509, 12.907], [0.076, 7.246, 5.017], [9.059, 8.193, 12.586], [6.92, 10.474, 6.029], [4.654, 3.135, 15.967], [5.449, 0.636, 6.363], [6.545, 5.991, 6.302], [4.116, 4.753, 11.37], [3.738, 6.014, 6.026], [5.057, 3.62, 7.777], [9.286, 6.209, 11.052], [7.717, 6.801, 5.546], [5.443, 2.107, 5.684], [2.614, 6.814, 5.193], [1.752, 9.341, 5.659], [2.385, 7.161, 9.78], [5.653, 4.68, 8.84], [9.348, 0.839, 7.002], [1.266, 7.563, 7.385], [7.525, 7.918, 10.366], [9.539, 5.99, 6.99], [3.376, 6.123, 7.611], [3.248, 8.562, 11.908], [9.313, 4.668, 10.669], [9.103, 8.836, 6.132], [4.341, 9.757, 11.803], [0.201, 1.797, 9.108], [10.342, 3.314, 7.031], [9.304, 1.667, 11.317], [6.705, 3.547, 11.373], [9.23, 7.217, 5.946], [3.028, 1.821, 11.114], [8.135, 7.194, 11.69], [4.518, 5.224, 9.87], [9.119, 4.486, 9.063], [0.14, 2.213, 10.667], [4.172, 0.146, 8.988], [2.47, 7.269, 11.384], [8.176, 4.103, 11.701], [0.168, 3.823, 10.969], [0.951, 7.44, 11.874], [10.406, 8.703, 11.827], [7.96, 9.428, 8.226], [0.665, 9.853, 12.645], [7.549, 10.486, 10.573], [6.523, 4.466, 5.735], [3.907, 4.44, 5.598], [3.986, 0.092, 5.843], [8.254, 9.258, 9.814], [1.427, 7.761, 5.769], [8.323, 10.082, 6.8], [5.504, 4.349, 12.139], [3.204, 5.936, 11.995], [5.176, 6.732, 5.835], [1.083, 5.178, 8.422], [6.45, 5.825, 7.953], [5.37, 0.556, 7.983], [9.175, 5.46, 16.836], [3.418, 7.959, 19.422], [7.305, 4.147, 22.123], [1.503, 3.607, 17.332], [10.212, 9.178, 17.038], [3.76, 5.932, 17.699], [7.306, 7.928, 23.502], [0.31, 6.681, 21.921], [3.805, 4.153, 22.133], [5.556, 5.264, 22.406], [3.803, 7.931, 23.508], [8.888, 7.907, 19.882], [5.556, 0.02, 22.415], [0.305, 4.152, 22.132], [9.055, 1.382, 23.895], [9.454, 3.667, 17.952], [2.054, 1.387, 23.902], [3.805, 2.683, 23.526], [5.555, 1.384, 23.893], [0.16, 7.234, 19.863], [7.371, 6.618, 19.812], [3.621, 0.551, 18.142], [2.055, 9.079, 23.939], [2.055, 3.832, 23.946], [5.208, 0.224, 20.175], [1.042, 1.836, 14.754], [9.052, 3.827, 23.944], [0.308, 9.406, 22.123], [3.798, 1.434, 21.939], [5.621, 5.609, 20.27], [2.054, 6.637, 23.886], [1.314, 8.711, 15.826], [7.304, 1.429, 21.937], [9.122, 0.274, 20.269], [7.347, 4.495, 15.88], [9.265, 5.333, 20.235], [3.061, 5.168, 15.2], [3.647, 1.617, 19.769], [3.266, 3.381, 11.464], [3.793, 6.682, 21.922], [10.37, 2.546, 16.416], [0.307, 7.929, 23.507], [5.557, 9.075, 23.934], [2.055, 0.025, 22.42], [7.305, 9.402, 22.116], [3.769, 3.566, 19.121], [8.445, 1.958, 15.92], [3.803, 9.406, 22.123], [7.124, 8.136, 17.057], [0.305, 2.682, 23.527], [4.562, 9.377, 18.759], [9.056, 6.632, 23.874], [0.467, 0.579, 19.596], [9.055, 5.263, 22.406], [2.055, 5.269, 22.411], [3.753, 6.044, 19.672], [5.133, 8.89, 16.781], [5.558, 3.829, 23.945], [10.118, 4.381, 15.477], [2.244, 0.146, 20.357], [5.553, 6.635, 23.873], [0.307, 1.434, 21.94], [7.305, 2.68, 23.523], [6.344, 8.239, 18.972], [6.175, 0.9, 15.32], [9.054, 9.072, 23.932], [0.19, 6.076, 18.161], [0.419, 4.191, 19.262], [9.057, 0.019, 22.416], [8.191, 0.346, 13.204], [7.303, 6.676, 21.919], [1.347, 10.329, 14.403], [7.48, 6.204, 17.842], [7.106, 5.504, 14.181], [8.213, 9.806, 17.203], [6.98, 8.81, 15.057], [3.262, 10.11, 14.648], [7.631, 1.29, 19.34], [6.533, 2.664, 16.365], [6.302, 2.337, 18.274], [2.016, 3.616, 14.406], [9.142, 7.503, 16.424], [9.993, 10.227, 15.258], [0.571, 8.975, 18.866], [5.135, 9.73, 14.885], [2.177, 6.918, 15.611], [3.454, 4.065, 17.184], [6.936, 6.57, 12.532], [1.815, 5.502, 20.2], [0.151, 0.792, 17.596], [8.056, 0.096, 15.122], [1.216, 2.453, 19.665]]}, "run_times": ["melt and quench of 2 cells with the learned potential PET-MAD, 64 runs (164 atoms): 2,399 to 5,592 s each on 4 vCPUs (AMD EPYC, Intel Xeon).", "r²SCAN relaxation, 123 runs (164 atoms): 128 to 1,615 s each on 16 vCPUs (AMD EPYC, Intel Xeon).", "HSE06 single point, 4 runs (164 atoms): 412 to 1,012 s each on 16 vCPUs (AMD EPYC, Intel Xeon)."]}